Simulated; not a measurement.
{"property": "core-level binding energies and their shifts (XPS)", "surface": "hydroxylated anatase TiO₂(001), with 4.7 terminal OH per nm²", "species": "Hf(NMe2)4 (tetrakis(dimethylamido)hafnium), adsorbed whole. 2 of its N are each bonded to 1 Ti of the surface; its Hf is bonded to 2 O of the surface. Within the slab 1 Ti–O bond formed.", "structure_from": "r²SCAN+rVV10 in our DFT code relaxed it, after a search with a learned potential. It's the lowest structure found in which the adsorbate stays whole, but the search also met a lower product of a reaction. In that functional it lies at -2.13 eV from the clean slab and the free adsorbate.", "series": ["Core levels after adsorption of compounds of Hf on hydroxylated anatase TiO₂(001), with 4.7 terminal OH per nm², changing the ligands", "Core levels after adsorption of the compounds M(NMe2)4 on hydroxylated anatase TiO₂(001), with 4.7 terminal OH per nm², changing the central atom M", "Core levels after adsorption of Hf(NMe2)4 on hydroxylated crystalline oxides, changing the oxide", "Core levels after adsorption of Hf(NMe2)4 on anatase TiO₂(001), changing how the surface is ended"], "slab": "The slab was cut from the bulk crystal, with 4 trilayers, of which the lowest 2 are held. Split water has opened every third row of its Ti–O–Ti bridges, at places that were sought with the learned potential PET-MAD and ranked in r²SCAN+rVV10. Its back has the same ending, which is held too. Here its cell has 36 H, 78 O, 36 Ti, Hf, 8 C and 4 N in all, on 1.28 nm², which makes 0.78 of the added species per nm². The spacing of the opened rows is this cell's, and the slab leaves out the real clean face's reconstruction. One OH in six gives no hydrogen bond.", "definition": "A binding energy is the energy that takes one electron out of that atom's core shell, with the other electrons relaxed and the nuclei held, as in the main line of an X-ray photoelectron spectrum (XPS). It counts from the clean face's vacuum level, with the substrate's own lines held where they are on the clean face, as spectra are aligned in practice. A measured spectrum counts from the sample's Fermi level, and so lies several eV lower, so it's the distances between the lines here, the substrate's included, that compare with one. A shift is this line less the other, so that a positive one is a higher binding energy. Its initial-state part is the change in the depth of the shell's Kohn–Sham level without a hole, and its final-state part is the rest, which is negative where the hole is better screened. Satellites, multiplets and vibrations are left out.", "method": "Plane-wave PAW DFT in VASP 6.6.1, in r²SCAN, HSE06 and PBEsol, all on that one structure, with a cutoff of 450 eV, real-space projectors, Gaussian smearing of 0.05 eV, a shifted 2×2 mesh, and the Coulomb kernel cut off across the vacuum. The PAW files are H, O, Ti_sv, Hf_sv_GW, C and N_GW. Each energy is the difference of two self-consistent total energies, with and without the hole (ΔSCF). The hole is spherical and has no spin, and the rest of the core is frozen. The runs have no spin. The electron leaves the slab. Our own classical correction turns the thin slab, with a hole in every cell, into a thick solid with one hole. It treats the hole as a charge in a layered dielectric (after Komsa and Pasquarello, Phys. Rev. Lett. 110, 095505, 2013), whose permittivity is the slab's own answer to a field in r²SCAN. With a hole the bands' fillings are held, with few or no empty bands, so VASP's warnings of too few bands and of their order are expected. The energy is minimised until a step gains under 3 meV, or for at most 16 steps (twice, if those still gain over 30), in PBEsol from the ground state's orbitals, and then in each other functional from the last one's. That aims at the state which grows out of the ground state, though where the hole pulls an empty level down, electrons can drift into it. HSE06 took one point of that mesh, plus r²SCAN's change from there to the whole mesh. Charges are Bader's, from critic2, and count the hole's own. They're only a rough guide to a shift, since a hole makes its atom's basin swell, and the border between two atoms of one element moves easily. So a species' gain of Bader electrons overstates what the hole draws from the slab, most of all where its atom is bonded to the surface. A bond here is a distance within about 0.4 Å of the sum of two covalent radii.", "scale": "The calculation gives only differences, so each functional is made to match one measured line of each element, which no shift depends on: Hf 4f7/2 at 14.2 eV from the Fermi level in hafnium (as given by the X-Ray Data Booklet), with HSE06 made to match r²SCAN on HfCl4 gas instead; N 1s at 405.52 eV in NH3 gas (as given by Jana and Herbert, 2023); C 1s at 290.84 eV in CH4 gas (as given by Wang and Chong, 2025); Ti 2p3/2 at 453.8 eV from the Fermi level in titanium (as given by the X-Ray Data Booklet), with HSE06 made to match r²SCAN on TiCl4 gas instead; O 1s at 539.9 eV in H2O gas (as given by Ozaki et al., 2016). ", "known_errors": "Our lab check was on OH, water and small molecules on oxides, half of them on TiO₂. r²SCAN missed 14 measured shifts between two lines of one element in one sample by 0.30 eV on average, or 11% of their mean size (HSE06 by 0.31 eV and PBEsol by 0.29 eV), and by 1.1 at most, and had the right sign in 14 of the 14 of 0.2 eV or more. It missed 4 distances between lines of unlike elements by 0.34 eV on average, or 0.16% (HSE06 by 0.26 eV and PBEsol by 0.53 eV), and by 0.5 at most. That met our own marks. It had no case like this one, with such a species on this sort of substrate, so these values' errors may be larger. A transition metal's own line in a compound is less sure: r²SCAN missed 6 measured shifts of Ti, Cr, Fe and Co between gases by 0.45 eV on average, or 18% (HSE06 by 0.30 eV). The scale of Hf and Ti is set in a metallic crystal, and carries over to other materials less well. On such scales r²SCAN's binding energies of gases were off from measurements by -0.1 to +0.1 eV for Sn, -1.2 to -0.3 eV for Ti, -1.1 to -0.3 eV for Cr, +0.3 to +0.4 eV for Fe and +0.2 to +0.9 eV for Co (at most 0.3%), and no other element was tested. A distance between such a line and another element's has that error too, and shifts between like compounds should be surer. On the molecules by which we chose the PAW files, r²SCAN's shifts differed on average from those of all-electron PySCF, whose whole core relaxes, by 0.04 eV for Hf (2%; 3 molecules; 0.25 eV in the final-state part alone), 0.04 eV for N (1%; 8 molecules; 0.02 eV in the final-state part alone), 0.05 eV for C (1%; 10 molecules; 0.03 eV in the final-state part alone), 0.09 eV for Ti (3%; 3 molecules; 0.10 eV in the final-state part alone) and 0.03 eV for O (2%; 8 molecules; 0.05 eV in the final-state part alone). In tests on a few insulators and semiconductors, a line moved by 0.03 eV on average and 0.16 at most with the holes twice as far apart, at the same coverage (21 holes, in PBEsol); by 0.03 eV on average and 0.10 at most with a thicker slab (9 holes, in PBEsol); by 0.01 eV on average and 0.08 at most with a finer k-mesh (15 holes, in PBEsol); by 0.03 eV on average and 0.13 at most with a cutoff of 600 eV and exact projectors (9 holes, in r²SCAN). Between our thin slabs of one compound, the distance of the substrate's own lines from each other varies by up to about 0.4 eV (0.7 in SrTiO₃). No shift of a surface species from a free molecule was checked against measurements, and such a one also has the error of the face's vacuum level. The lines are for this coverage, and include the field of the species in the other cells. In three PBEsol tests outside metals, a quarter of the coverage moved a line by 0.14 to 0.37 eV, or 14 to 27% of the species' change to the vacuum level. A line also depends on its structure: bonds 0.02 Å shorter moved one molecule's Hf 4f by 0.22 eV.", "substrate": {"about": "Its own lines are of a hole on one atom near the clean slab's middle, which is only 5 Å under its outermost atoms, moved by their initial-state shifts to the mean of that element's atoms there.", "binding_energy_eV": {"Ti 2p3/2": {"r²SCAN": 463.5, "HSE06": 463.84, "PBEsol": 463.03}, "O 1s": {"r²SCAN": 535.65, "HSE06": 535.76, "PBEsol": 535.69}}, "standard_deviation_of_those_atoms'_levels_in_r²SCAN_eV": {"Ti": 0.06, "O": 0.12}, "electronic_permittivity_in_the_slab's_middle_in_r²SCAN": 5.7, "change_of_the_vacuum_level_from_the_clean_face's_in_r²SCAN_eV": -0.94}, "lines": [{"line": "Hf 4f7/2", "atom": "Hf1", "which_is": "Hf in Hf(NMe2)4, bonded to 4 N, and to 2 O of the surface", "atoms_like_it_with_itself": 1, "bond_lengths_ang": {"N": [2.05, 2.07, 2.31, 2.36], "surface O": [2.22, 2.26]}, "height_over_the_clean_face's_outermost_heavy_atom_ang": 0.6, "binding_energy_eV": {"r²SCAN": 21.42, "HSE06": 21.45, "PBEsol": 21.04}, "shifts": [{"from": "free Hf(NMe2)4's Hf bonded to 4 N", "eV": {"r²SCAN": 1.23, "HSE06": 1.26, "PBEsol": 1.12}, "initial-state_part_in_r²SCAN_eV": 2.36, "final-state_part_in_r²SCAN_eV": -1.13}], "in_r²SCAN": {"bader_charge_without_and_with_the_hole_e": [2.46, 2.48], "species'_gain_of_bader_electrons_with_the_hole": 0.33, "correction_for_the_hole's_images_already_included_eV": 2.78}}, {"line": "N 1s", "atom": "N2", "which_is": "N in Hf(NMe2)4, bonded to 2 C and Hf, and to Ti of the surface", "atoms_like_it_with_itself": 2, "bond_lengths_ang": {"C": [1.47, 1.48], "Hf": [2.31], "surface Ti": [2.11]}, "height_over_the_clean_face's_outermost_heavy_atom_ang": 0.6, "binding_energy_eV": {"r²SCAN": 403.34, "HSE06": 403.5, "PBEsol": 403.45}, "shifts": [{"from": "free Hf(NMe2)4's N bonded to 2 C and Hf", "eV": {"r²SCAN": 0.38, "HSE06": 0.5, "PBEsol": 0.32}, "initial-state_part_in_r²SCAN_eV": 1.84, "final-state_part_in_r²SCAN_eV": -1.46}], "in_r²SCAN": {"bader_charge_without_and_with_the_hole_e": [-1.26, -1.2], "species'_gain_of_bader_electrons_with_the_hole": 0.3, "correction_for_the_hole's_images_already_included_eV": 2.68}}, {"line": "C 1s", "atom": "C3", "which_is": "C in Hf(NMe2)4, bonded to 3 H and N", "atoms_like_it_with_itself": 8, "bond_lengths_ang": {"H": [1.09, 1.1, 1.1], "N": [1.45]}, "height_over_the_clean_face's_outermost_heavy_atom_ang": 3.6, "binding_energy_eV": {"r²SCAN": 290.83, "HSE06": 290.86, "PBEsol": 290.79}, "shifts": [{"from": "free Hf(NMe2)4's C bonded to 3 H and N (the mean of 8 such atoms, at 290.92 eV in r²SCAN, which lie from 290.85 to 290.98)", "eV": {"r²SCAN": -0.08, "HSE06": -0.08, "PBEsol": -0.1}, "initial-state_part_in_r²SCAN_eV": 0.97, "final-state_part_in_r²SCAN_eV": -1.05}], "in_r²SCAN": {"bader_charge_without_and_with_the_hole_e": [0.4, -0.76], "species'_gain_of_bader_electrons_with_the_hole": 0.22, "range_of_the_like_atoms'_initial-state_shifts_from_this_one_eV": [-0.44, 0.29], "correction_for_the_hole's_images_already_included_eV": 3.1}}, {"line": "N 1s", "atom": "N4", "which_is": "N in Hf(NMe2)4, bonded to 2 C and Hf", "atoms_like_it_with_itself": 2, "bond_lengths_ang": {"C": [1.45, 1.45], "Hf": [2.05]}, "height_over_the_clean_face's_outermost_heavy_atom_ang": 2.4, "binding_energy_eV": {"r²SCAN": 402.93, "HSE06": 402.95, "PBEsol": 403.08}, "shifts": [{"from": "free Hf(NMe2)4's N bonded to 2 C and Hf", "eV": {"r²SCAN": -0.03, "HSE06": -0.05, "PBEsol": -0.05}, "initial-state_part_in_r²SCAN_eV": 1.14, "final-state_part_in_r²SCAN_eV": -1.17}], "in_r²SCAN": {"bader_charge_without_and_with_the_hole_e": [-1.27, -1.19], "species'_gain_of_bader_electrons_with_the_hole": 0.24, "range_of_the_like_atoms'_initial-state_shifts_from_this_one_eV": [0.0, 0.3], "correction_for_the_hole's_images_already_included_eV": 2.93}}, {"line": "Ti 2p3/2", "atom": "Ti5", "which_is": "surface Ti bonded to 5 O, and to N of the species", "atoms_like_it_with_itself": 2, "bond_lengths_ang": {"O": [1.81, 1.9, 1.96, 2.04, 2.12], "species N": [2.11]}, "height_over_the_clean_face's_outermost_heavy_atom_ang": -1.5, "doubt": "Its energy was slow to settle, probably as electrons drifted into a level that the hole pulls down. So every functional's value may include some or all of that transfer, and a measured line may be split, or lie higher. ", "binding_energy_eV": {"r²SCAN": 463.07, "HSE06": 463.43, "PBEsol": 462.72}, "shifts": [{"from": "the substrate's own line", "eV": {"r²SCAN": -0.43, "HSE06": -0.41, "PBEsol": -0.31}, "initial-state_part_in_r²SCAN_eV": -0.24, "final-state_part_in_r²SCAN_eV": -0.19}], "in_r²SCAN": {"bader_charge_without_and_with_the_hole_e": [2.29, 2.04], "range_of_the_like_atoms'_initial-state_shifts_from_this_one_eV": [0.0, 0.19], "correction_for_the_hole's_images_already_included_eV": 2.63}}, {"line": "O 1s", "atom": "O6", "which_is": "surface O bonded to 2 Ti, and to Hf of the species", "atoms_like_it_with_itself": 2, "bond_lengths_ang": {"Ti": [1.92, 1.98], "species Hf": [2.22]}, "height_over_the_clean_face's_outermost_heavy_atom_ang": -1.0, "binding_energy_eV": {"r²SCAN": 535.69, "HSE06": 535.77, "PBEsol": 535.72}, "shifts": [{"from": "the substrate's own line", "eV": {"r²SCAN": 0.03, "HSE06": 0.01, "PBEsol": 0.04}, "initial-state_part_in_r²SCAN_eV": -0.12, "final-state_part_in_r²SCAN_eV": 0.15}], "in_r²SCAN": {"bader_charge_without_and_with_the_hole_e": [-1.23, -0.79], "range_of_the_like_atoms'_initial-state_shifts_from_this_one_eV": [0.0, 0.23], "correction_for_the_hole's_images_already_included_eV": 2.56}}, {"line": "Ti 2p3/2", "atom": "Ti7", "which_is": "surface Ti bonded to 6 O", "atoms_like_it_with_itself": 1, "bond_lengths_ang": {"O": [1.83, 1.89, 1.96, 1.97, 2.12, 2.17]}, "height_over_the_clean_face's_outermost_heavy_atom_ang": -1.5, "doubt": "Its energy was slow to settle, probably as electrons drifted into a level that the hole pulls down. So every functional's value may include some or all of that transfer, and a measured line may be split, or lie higher. ", "binding_energy_eV": {"r²SCAN": 463.2, "HSE06": 463.65, "PBEsol": 462.97}, "shifts": [{"from": "the substrate's own line", "eV": {"r²SCAN": -0.3, "HSE06": -0.19, "PBEsol": -0.06}, "initial-state_part_in_r²SCAN_eV": -0.2, "final-state_part_in_r²SCAN_eV": -0.1}], "in_r²SCAN": {"bader_charge_without_and_with_the_hole_e": [2.33, 2.09], "correction_for_the_hole's_images_already_included_eV": 2.66}}, {"line": "O 1s", "atom": "O8", "which_is": "surface O bonded to H and 2 Ti", "atoms_like_it_with_itself": 1, "bond_lengths_ang": {"H": [0.97], "Ti": [2.0, 2.17]}, "height_over_the_clean_face's_outermost_heavy_atom_ang": -1.4, "binding_energy_eV": {"r²SCAN": 536.57, "HSE06": 536.66, "PBEsol": 536.48}, "shifts": [{"from": "the substrate's own line", "eV": {"r²SCAN": 0.91, "HSE06": 0.91, "PBEsol": 0.8}, "initial-state_part_in_r²SCAN_eV": -0.11, "final-state_part_in_r²SCAN_eV": 1.02}], "in_r²SCAN": {"bader_charge_without_and_with_the_hole_e": [-1.26, -0.87], "correction_for_the_hole's_images_already_included_eV": 2.52}}], "agreement_of_the_functionals": {"shifts_whose_sign_they_agree_on": 4, "shifts_whose_sign_they_disagree_on": 0, "other_shifts_within_0.1_eV_of_zero_in_one_or_more": 4, "their_mean_span": "0.11 eV, or 25% of the shifts' mean size"}, "clean_face's_top_atoms'_binding_energies_in_r²SCAN_eV": ["O bonded to H and Ti, 0.1 Å deep: 536.17", "O bonded to H and Ti, 0.1 Å deep: 536.97", "Ti bonded to 5 O, 1.7 Å deep: 463.21", "O bonded to 2 Ti, 0.9 Å deep: 535.73", "O bonded to 3 Ti, 1.9 Å deep: 535.79", "O bonded to 3 Ti, 3.5 Å deep: 535.63"], "structure": {"about": "In Å, with z along the outward normal. The atoms with lines are numbered, and the rest of the species and the slab's nearest atoms follow.", "cell_ang": [[11.325, 0.0, 0.0], [0.0, 11.325, 0.0], [0.0, 0.0, 26.0]], "atoms": ["Hf1 0.00 0.00 0.00", "N2 -1.47 1.78 -0.07", "C3 -0.07 -0.99 3.00", "N4 -0.77 -0.71 1.76", "Ti5 -2.01 1.66 -2.11", "O6 1.44 -0.06 -1.70", "Ti7 1.74 -6.11 -2.11", "O8 1.99 -3.95 -2.07", "C 1.32 1.77 2.16", "N 1.53 1.07 0.90", "C 2.91 1.29 0.51", "H 2.05 1.44 2.91", "H 1.45 2.86 2.04", "H 0.32 1.60 2.55", "H 3.13 2.35 0.33", "H 3.18 0.72 -0.37", "H 3.59 0.97 1.32", "C -2.10 -1.31 1.83", "H -2.70 -0.86 2.63", "H -2.64 -1.18 0.89", "H -2.04 -2.39 2.02", "H 0.96 -0.63 2.96", "H -0.05 -2.06 3.22", "H -0.56 -0.50 3.86", "C -0.98 3.05 0.46", "C -2.82 1.57 0.50", "H -0.03 3.31 -0.01", "H -0.83 2.98 1.54", "H -1.69 3.86 0.29", "H -3.31 0.69 0.07", "H -2.75 1.42 1.58", "H -3.45 2.45 0.32", "C 0.28 -3.24 0.33", "N 1.06 -2.10 -0.17", "C 2.38 -2.11 0.49", "H -0.72 -3.22 -0.10", "H 0.76 -4.18 0.07", "H 0.18 -3.18 1.41", "H 2.28 -1.87 1.55", "H 2.83 -3.11 0.41", "H 3.06 -1.38 0.05", "H 2.96 -3.97 -2.03", "O -2.23 3.46 -1.98", "O 1.69 -7.91 -1.81", "O 2.24 -5.85 -0.31", "O -0.19 1.75 -2.68", "Ti 1.74 1.69 -2.41", "O -3.89 1.46 -2.62", "O -0.15 -5.90 -2.59", "O 3.62 -6.08 -2.69", "Ti 1.62 -1.98 -2.13", "O -1.65 -0.26 -1.52", "H -2.29 6.87 -0.50", "O -2.06 1.60 -4.23", "O 1.71 -5.96 -4.23", "O -2.70 8.37 -0.98", "O -2.09 5.90 -0.57", "H 2.27 -6.69 0.16", "O 3.61 1.62 -2.69", "O 5.42 0.03 -1.49", "O 3.55 -1.88 -2.56", "H -3.68 8.36 -0.86", "O -0.23 -2.27 -2.61", "H 4.23 -5.37 -0.41", "Ti -2.07 5.19 -2.21"]}, "run_times": ["the ground state of a slab in VASP, in PBEsol and then r²SCAN, with its answer to a field (163 atoms): 1,809 s on 16 vCPUs (AMD EPYC).", "the ground state of a slab in VASP, in PBEsol and then r²SCAN and then HSE06 (163 atoms): 5,239 s on 16 vCPUs (AMD EPYC).", "a core hole of a slab in VASP, in PBEsol and then r²SCAN, 8 runs (163 atoms): 761 to 2,873 s each on 16 vCPUs (AMD EPYC, Intel Xeon).", "a core hole of a slab in VASP, in PBEsol and then r²SCAN and then HSE06, 8 runs (163 atoms): 3,174 to 4,300 s each on 16 vCPUs (AMD EPYC, Intel Xeon)."]}